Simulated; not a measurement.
{"formula": "Ca2Zn7Al", "space_group": "P-4m2", "property": "optical response and colour of a metal", "method": {"name": "r²SCAN", "program": "dft", "known_error": "In our tests on 21 metals, its reflectance near 633 nm missed the measured one by 4 percentage points in the median, but by 19 to 28 in copper, TiN and AuAl₂, and in an earlier test by 38 in VN."}, "notes": ["The spectrum is that of independent particles, without local fields or spin–orbit coupling. The free electrons' damping isn't calculated, but taken as 0.1 eV. The transitions between bands are smeared by 0.1 eV, and their lifetimes, which would smooth peaks and dips, are left out.", "A reflectance is a flat surface's at normal incidence, and the colour is that of its mirror reflection in daylight. They and ε are means over polarisations. The film is free-standing and has that mean ε, and the sunlight is AM1.5G. The sphere is far smaller than the wavelength, and a value for a range is a mean over photon energy. The dip is the lowest clear local minimum from 390 to 750 nm, and its place is only rough.", "The lowest plasmon is taken as the first energy at which ε₁ rises through zero with an ε₂ under 2, or under 5 if that zero is sharp. The strongest peak of energy loss can lie far higher. Over 8 eV ε₁ often grazes zero, so the plasmon can be many eV wide, and another zero could have counted. Its energy hasn't been tested against measurement."], "structure": {"cell": {"a": 4.166, "c": 10.736}, "sites": [["Ca", "2g", 0, 0.5, 0.2474], ["Zn", "1a", 0, 0, 0], ["Zn", "1b", 0.5, 0.5, 0], ["Zn", "1c", 0.5, 0.5, 0.5], ["Zn", "2g", 0, 0.5, 0.6382], ["Zn", "2g", 0, 0.5, 0.8677], ["Al", "1d", 0, 0, 0.5]], "relaxed_in": "r²SCAN", "starting_structure": "a calculated one from the Alexandria database"}, "values": {"unscreened_plasma_energy_of_free_electrons_eV": 6.56, "least_unscreened_plasma_energy_over_polarisations_eV": 5.74, "polarisation_of_plasmon_and_onset": "across c", "lowest_plasmon_eV": 12.26, "interband_onset_eV": null, "reflectance_percent": {"450 nm": 52, "550 nm": 70, "633 nm": 70, "650 nm": 71}, "permittivity_at_633_nm": {"ε1": -13, "ε2": 15}, "dip_in_reflectance": {"wavelength_nm": 430, "reflectance_percent": 49}, "interband_ε2": {"0.5 eV": 64, "0.75 eV": 37, "1 eV": 21, "1.25 eV": 17, "1.5 eV": 17, "2 eV": 14, "3 eV": 9.5, "5 eV": 4.6}, "plasmonic_quality_−ε1/ε2_at_633_nm": 0.89, "colour_CIELAB": {"L*": 87, "a*": -6, "b*": 13, "C*": 14}, "sunlight_absorbed_by_an_opaque_piece_percent": 27, "daylight_through_a_10_nm_film_percent": 30, "width_of_hyperbolic_range_eV": 0.0, "absorption_of_a_small_sphere_in_water_um2_per_um3": {"400 to 700 nm": 23, "700 to 1350 nm": 3.8}, "mean_interband_ε2_from_800_to_2500_nm": 28}, "ground_state": {"method": "r²SCAN", "program": "dft", "energy_above_hull_meV_per_atom": 19, "magnetic_order": "none"}, "notes_on_the_results": {"notes": ["The free electrons' plasma energy is 6.56 eV (6.9 across c and 5.7 along c). The plasmon is given for light polarised across c, where the crystal conducts best. With the transitions between bands, the lowest plasmon lies at 12.26 eV, where that polarisation's ε₁ rises through zero and ε₂, with the free electrons' part, is 0.53.", "Up to 8 eV, the mean ε₂ of the transitions between bands has a local peak of 9.7 at 3.5 eV. For light polarised across c, the ε₂ of the transitions between bands is already over 1 at 0.3 eV, the lowest energy that is looked at, so no onset is given. A clear window, in which it stays under 1 just above the plasmon, is looked for only where the plasmon lies under 5 eV.", "At 633 nm, depending on the polarisation, it reflects 71% across c and 67% along c, a contrast of 4 points.", "The absorption of a small sphere of it in water has no strong, clear peak between 0.5 and 5 eV, but rises to 113 μm² per μm³ by 5 eV. The sphere's plasmon needs ε₁ near −3.5 and a small ε₂."]}, "run_times": {"this_property": ["r²SCAN single point with independent-particle optics (10 atoms, 324 k-points, 65 empty bands, k·p interpolation between the k-points): 18 min on 4 vCPUs (AMD EPYC)."]}}